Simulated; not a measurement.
{"formula": "FeSi4As4", "space_group": "P1", "property": "Raman spectrum", "method": {"name": "harmonic modes at Γ, from force constants, Born charges and Raman tensors by perturbation theory in r²SCAN, with Placzek's formula for a powder's areas at 532 nm and 300 K, off resonance", "program": "The DFT code, with our own scripts for the modes, their symmetries and their areas", "known_error": "In our tests on 40 insulators, half of 110 measured Raman lines were met within 1.4%, and nine in ten within 7%; the line of largest area was the one that is measured strongest in 8 of 10 crystals (whose spectra we took from memory), and no efficiency was set against a measured one."}, "notes": ["Strongest means of largest area. Widths aren't calculated, and a narrow line may stand taller.", "Only a few kinds of bond are examined in naming a mode's motion, so it may also stretch others.", "Stability away from Γ wasn't calculated.", "The remaining notes are on the crystal's structure and ground state.", "r²SCAN puts the magnetic metals Cr, Fe and Co too low in energy beside many of their compounds, so one that has been made can seem unstable, most of all where that element is among its competing phases.", "The gap in r²SCAN is typically 20 to 30% too narrow, by our tests."], "caution": "Some of these results are doubtful; see the notes after them.", "structure": {"cell": {"a": 5.073, "b": 5.781, "c": 6.3, "alpha": 85.16, "beta": 68.42, "gamma": 70.17}, "sites": [["Fe", "1a", 0, 0, 0], ["Si", "1a", 0.2402, 0.3536, 0.4351], ["Si", "1a", 0.3345, 0.6206, 0.8926], ["Si", "1a", 0.6936, 0.7943, 0.2132], ["Si", "1a", 0.8551, 0.98, 0.7082], ["As", "1a", 0.1617, 0.0223, 0.3142], ["As", "1a", 0.3335, 0.2321, 0.7744], ["As", "1a", 0.6372, 0.4163, 0.1194], ["As", "1a", 0.7621, 0.6573, 0.5694]], "relaxed_in": "r²SCAN", "starting_structure": "a calculated one from the Alexandria database"}, "values": {"lines_allowed_by_symmetry": 24, "strongest_line_cm-1": 341, "strongest_line_percent_of_area": 13, "strongest_line_efficiency_1e-9_per_cm_per_sr": 3400, "total_efficiency_1e-9_per_cm_per_sr": 26000, "lines": [{"frequency_cm-1": 147, "symmetry": "A", "area_percent_of_strongest": 6, "kinetic_energy_and_motion": "As 76%, Si 22%"}, {"frequency_cm-1": 152, "symmetry": "A", "area_percent_of_strongest": 24, "kinetic_energy_and_motion": "As 79%, Si 20%"}, {"frequency_cm-1": 157, "symmetry": "A", "area_percent_of_strongest": 20, "kinetic_energy_and_motion": "As 77%, Si 22%"}, {"frequency_cm-1": 163, "symmetry": "A", "area_percent_of_strongest": 31, "kinetic_energy_and_motion": "As 80%, Si 18%"}, {"frequency_cm-1": 172, "symmetry": "A", "area_percent_of_strongest": 38, "kinetic_energy_and_motion": "As 84%"}, {"frequency_cm-1": 174, "symmetry": "A", "area_percent_of_strongest": 44, "kinetic_energy_and_motion": "As 78%, Si 20%"}, {"frequency_cm-1": 177, "symmetry": "A", "area_percent_of_strongest": 6, "kinetic_energy_and_motion": "As 86%"}, {"frequency_cm-1": 193, "symmetry": "A", "area_percent_of_strongest": 17, "kinetic_energy_and_motion": "As 84%"}, {"frequency_cm-1": 219, "symmetry": "A", "area_percent_of_strongest": 100, "kinetic_energy_and_motion": "As 97%"}, {"frequency_cm-1": 256, "symmetry": "A", "area_percent_of_strongest": 57, "kinetic_energy_and_motion": "Fe 66%, As 26%"}, {"frequency_cm-1": 267, "symmetry": "A", "area_percent_of_strongest": 10, "kinetic_energy_and_motion": "Fe 57%, As 28%, Si 15%"}, {"frequency_cm-1": 269, "symmetry": "A", "area_percent_of_strongest": 16, "kinetic_energy_and_motion": "Fe 65%, As 25%"}, {"frequency_cm-1": 320, "symmetry": "A", "area_percent_of_strongest": 7, "kinetic_energy_and_motion": "Si 72%, As 21%; stretches Si–As"}, {"frequency_cm-1": 328, "symmetry": "A", "area_percent_of_strongest": 36, "kinetic_energy_and_motion": "Si 78%, As 18%; stretches Si–As"}, {"frequency_cm-1": 332, "symmetry": "A", "area_percent_of_strongest": 49, "kinetic_energy_and_motion": "Si 81%, As 16%; stretches Si–As"}, {"frequency_cm-1": 338, "symmetry": "A", "area_percent_of_strongest": 42, "kinetic_energy_and_motion": "Si 85%; stretches Si–As"}, {"frequency_cm-1": 341, "symmetry": "A", "area_percent_of_strongest": 100, "kinetic_energy_and_motion": "Si 78%, As 21%; stretches Si–As"}, {"frequency_cm-1": 354, "symmetry": "A", "area_percent_of_strongest": 17, "kinetic_energy_and_motion": "Si 83%, As 15%; stretches Si–As"}, {"frequency_cm-1": 373, "symmetry": "A", "area_percent_of_strongest": 13, "kinetic_energy_and_motion": "Si 77%; stretches Si–As and Fe–Si"}, {"frequency_cm-1": 390, "symmetry": "A", "area_percent_of_strongest": 18, "kinetic_energy_and_motion": "Si 76%, As 18%; stretches Si–As"}, {"frequency_cm-1": 406, "symmetry": "A", "area_percent_of_strongest": 20, "kinetic_energy_and_motion": "Si 80%; stretches Si–As and Fe–Si"}, {"frequency_cm-1": 408, "symmetry": "A", "area_percent_of_strongest": 10, "kinetic_energy_and_motion": "Si 80%; stretches Si–As"}, {"frequency_cm-1": 419, "symmetry": "A", "area_percent_of_strongest": 40, "kinetic_energy_and_motion": "Si 80%; stretches Si–As"}, {"frequency_cm-1": 427, "symmetry": "A", "area_percent_of_strongest": 42, "kinetic_energy_and_motion": "Si 80%, As 15%; stretches Si–As"}], "optical_modes_by_where_symmetry_allows_them": {"Raman and infrared": "24A"}, "mean_electronic_permittivity": 16.12}, "ground_state": {"method": "r²SCAN", "program": "dft", "energy_above_hull_meV_per_atom": 82, "magnetic_order": "none"}, "notes_on_the_results": {"notes": ["The line at 219 cm⁻¹ is 100% as strong as the strongest, so a small error could make them change places.", "In the vibration at 341 cm⁻¹, with the largest move of an atom taken as 0.1 Å, the first-order changes of length include 0.00 to +0.02 Å for Fe–Si (2.24 to 2.25 Å long) and −0.12 to +0.10 Å for Si–As (2.32 to 2.44 Å long, and changing most at 2.44).", "For the three strongest lines, the sites with at least 15% of the kinetic energy are: Si4 (32%), Si3 (28%) and Si2 (18%) in the A line at 341 cm⁻¹; As2 (27%), As3 (27%), As1 (22%) and As4 (20%) in the A line at 219 cm⁻¹; Fe (66%) in the A line at 256 cm⁻¹. An element's sites are numbered in the structure's order.", "With a least direct gap of only 1.38 eV in r²SCAN, the Raman strengths are rough, and in our test a gap of 1.2 eV gave ZnO the wrong strongest line. They grow fast as a gap narrows, so any error in the gap shows in them, and a laser of 2.33 eV that is near the real gap, or above it, gives other strengths, by resonance.", "Polar modes are given at their transverse frequencies, with only the Raman area that is scattered within about 15 cm⁻¹ of those. Their longitudinal and oblique waves scatter at other frequencies, up to 441 cm⁻¹, and are left out of the lines, the total and the shares."]}, "run_times": {"this_property": ["r²SCAN DFPT Γ-point phonons, permittivity and Born charges with their ground state (9 atoms, 150 k-points, further k-points of its own for the field's response): 55 s on 16 vCPUs (AMD EPYC).", "r²SCAN DFPT Raman tensors and χ⁽²⁾ with their ground state (9 atoms, 80 k-points, 504-point k-mesh for the density and further k-points of its own for the field's response): 15 min on 16 vCPUs (Intel Xeon).", "Together these used 4.2 vCPU-hours."]}}